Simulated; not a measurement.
{"formula": "Ba5Nb2O10", "space_group": "Cmc2_1", "property": "electronic permittivity and Born charges", "method": {"name": "HSE06 perturbation theory, with the ions held, on the structure from r²SCAN", "program": "dft", "known_error": "In our tests of HSE06 on 19 crystals without moments, the electronic permittivity was typically 2% from the measured one, and at worst 35% too low."}, "notes": ["The indices and the reflectance, at normal incidence, hold well below the gap and above the vibrations, and the polarisability is by Clausius and Mossotti's relation. A single permittivity is a mean over directions, and the single index and the reflectance follow from the mean electronic permittivity. The principal indices are listed lowest first, and the birefringence is their spread.", "Tensors have x along a and y in the plane of a and b, and a Born tensor is that of the atom at its site's listed position, with a row for each direction of the field. An element's sites are numbered in the structure's order.", "The remaining notes are on the crystal's structure and ground state.", "In a wide-gap oxide of Ti, V, Nb, Ta, Mo or W, the gap in r²SCAN is typically 0 to 15% below the measured edge of absorption, by our tests."], "caution": "Some of these results are doubtful; see the notes after them.", "values": {"electronic_permittivity": 3.85, "refractive_index": 1.96, "principal_refractive_indices": [1.94, 1.953, 1.994], "birefringence": 0.054, "reflectance_below_the_gap": 0.106, "electronic_polarisability_Å3_per_formula_unit": 33.9, "electronic_permittivity_tensor": [[3.77, 0, 0], [0, 3.81, 0], [0, 0, 3.98]], "born_charges_e": [{"site": "Ba1", "mean": 2.72, "tensor": [[2.66, 0, 0], [0, 2.71, -0.14], [0, -0.26, 2.78]]}, {"site": "Ba2", "mean": 2.72, "tensor": [[2.58, 0, 0], [0, 2.82, 0.19], [0, 0.27, 2.76]]}, {"site": "Ba3", "mean": 2.99, "tensor": [[2.37, 0, 0], [0, 2.91, 0.06], [0, 0.25, 3.67]]}, {"site": "Ba4", "mean": 2.71, "tensor": [[3.0, 0, 0], [0, 2.93, 0.36], [0, 0.16, 2.21]]}, {"site": "Ba5", "mean": 2.99, "tensor": [[2.78, 0, 0], [0, 2.45, -0.1], [0, 0.18, 3.74]]}, {"site": "Nb1", "mean": 5.37, "tensor": [[4.94, 0, 0], [0, 5.26, 0.23], [0, 0.29, 5.9]]}, {"site": "Nb2", "mean": 5.32, "tensor": [[5.27, 0, 0], [0, 4.88, 0.27], [0, 0.41, 5.82]]}, {"site": "O1", "mean": -2.6, "tensor": [[-2.05, 0, 0], [0, -2.49, -0.06], [0, -0.11, -3.26]]}, {"site": "O2", "mean": -2.43, "tensor": [[-1.59, 0, 0], [0, -2.92, -0.16], [0, -0.26, -2.79]]}, {"site": "O3", "mean": -2.38, "tensor": [[-1.49, 0, 0], [0, -3.01, 1.18], [0, 1.03, -2.64]]}, {"site": "O4", "mean": -2.56, "tensor": [[-1.57, 0, 0], [0, -3.7, -0.96], [0, -1.02, -2.4]]}, {"site": "O5", "mean": -2.48, "tensor": [[-2.62, -0.52, -0.05], [-0.53, -1.88, -0.1], [-0.11, -0.1, -2.93]]}, {"site": "O6", "mean": -2.51, "tensor": [[-2.91, 0.9, 0.88], [0.79, -2.2, -0.48], [0.88, -0.6, -2.41]]}, {"site": "O7", "mean": -2.44, "tensor": [[-2.92, 0.56, -1.0], [0.59, -1.84, 0.63], [-0.97, 0.54, -2.56]]}]}, "structure": {"cell": {"a": 6.045, "b": 10.602, "c": 18.196}, "sites": [["Ba", "4a", 0, -0.0048, 0], ["Ba", "4a", 0, 0.0039, 0.2698], ["Ba", "4a", 0, 0.3111, 0.6572], ["Ba", "4a", 0, 0.3244, 0.8837], ["Ba", "4a", 0, 0.3476, 0.1123], ["Nb", "4a", 0, 0.3408, 0.4664], ["Nb", "4a", 0, 0.3357, 0.3053], ["O", "4a", 0, 0.071, 0.6358], ["O", "4a", 0, 0.1931, 0.397], ["O", "4a", 0, 0.477, 0.2432], ["O", "4a", 0, 0.5127, 0.503], ["O", "8b", 0.2218, 0.4071, 0.3807], ["O", "8b", 0.2289, 0.2373, 0.2602], ["O", "8b", 0.2398, 0.2848, 0.5247]], "relaxed_in": "r²SCAN", "starting_structure": "a calculated one from the Materials Project"}, "ground_state": {"method": "r²SCAN", "program": "dft", "energy_above_hull_meV_per_atom": 17, "magnetic_order": "none"}, "notes_on_the_results": {"notes": ["The structure's stability wasn't tested in HSE06. In r²SCAN a vibration at Γ is imaginary, at 77i cm⁻¹."]}, "run_times": {"this_property": ["HSE06 single point (34 atoms, 9 k-points): 42 s on 16 vCPUs (Intel Xeon).", "HSE06 DFPT permittivity and Born charges with their ground state (34 atoms, 9 k-points, further k-points of its own for the field's response): 2.6 min on 32 vCPUs (Intel Xeon).", "Together these used 96 vCPU-minutes."]}}